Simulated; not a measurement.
{"formula": "LiCaTiF6", "space_group": "Cc", "property": "magnetic ground state among collinear orders", "method": {"name": "r²SCAN+U (U = 1.4 eV on Ti)", "program": "dft", "known_error": "On oxides and halides with a U in our tests, it told rightly whether a magnet has a net moment or is an antiferromagnet in 158 of 184, missed measured ordered moments by 0.3 μB on average, and gave an order to 10 of 11 that really have none. Its competing phases and elements may have used any of our builds. Put on one zero, their energies agreed within 0.13 meV per atom in nine of ten, but about one magnetic run in fifty ended in another state."}, "notes": ["The moments are spins alone, and a site's is that within a sphere whose radius is about 0.4 of its atom's shortest bond.", "This is the lowest state found from 12 collinear starts.", "In our tests on five chlorides and bromides, the gap in r²SCAN with a U was up to 1.5 eV too narrow. We have tested no fluoride, whose gap may be several eV too narrow.", "A U can give moments to a compound with one d electron that really has none, as it does the metal SrVO₃, and VO₂, whose ions really pair.", "With a U, an order of the d orbitals can distort a crystal far more than it really does."], "caution": "Some of these results are doubtful; see the notes after them.", "structure": {"cell": {"a": 5.201, "b": 8.924, "c": 9.792, "beta": 90.18}, "sites": [["Li", "4a", 0, 0.1701, 0], ["Ca", "4a", 0.0108, 0.4993, 0.2499], ["Ti", "4a", 0.0076, 0.1661, 0.5], ["F", "4a", 0.1548, 0.0066, 0.6092], ["F", "4a", 0.1817, 0.323, 0.6129], ["F", "4a", 0.1847, 0.3242, 0.1105], ["F", "4a", 0.328, 0.1723, 0.3884], ["F", "4a", 0.3395, 0.1817, 0.8907], ["F", "4a", 0.3594, 0.4985, 0.3883]], "relaxed_in": "r²SCAN+U (U = 1.4 eV on Ti)", "starting_structure": "a calculated one from the Alexandria database"}, "values": {"magnetic_order": "ferromagnetic", "kind_of_order_is_decided_in_this_method": false, "net_moment_μB_per_formula_unit": 1.0, "magnetisation_T": 0.1, "site_moments_μB": {"Ti": 0.71}}, "ground_state": {"method": "r²SCAN+U", "program": "dft", "energy_above_hull_meV_per_atom": 13}, "notes_on_the_results": {"notes": ["The lowest orders that were compared lie within 1 meV per magnetic atom of each other, so in this method the crystal would order only below about 10 K, if at all, unless other pairs of spins couple more strongly.", "The crystal's relaxation began in space group P-31c with 18 atoms in the primitive cell, and didn't keep that symmetry.", "The magnetic order is undecided, since the lowest states are too close to rank with confidence. One of them has opposed spins and no net moment, and the values are for another.", "The electrons with a U may settle in several states, and this is the lowest that a search found in this cell. The orbitals with a U have less symmetry than the starting structure, and the atoms were free to follow. A run that starts from free atoms' orbitals, with high parallel spins, ends instead in a metal. That lies 54 meV per atom above the lowest state that a search of the orbitals finds, with both on a starting guess that a learned potential had relaxed and DFT hadn't."]}}